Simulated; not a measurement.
{"formula": "La2BiH2I", "space_group": "P-3m1", "property": "band gap", "method": {"name": "HSE06, without phonons or spin–orbit coupling, but for the values that name the coupling", "program": "dft", "known_error": "In our tests on 56 compounds of Tl, Pb or Bi, HSE06 without spin–orbit coupling missed the measured gap by 0.5 eV on average, and was usually too wide."}, "notes": ["The change that spin–orbit coupling makes to the gap is from HSE06 made self-consistent with it.", "In our tests on 16 gaps under 4 eV, HSE06 with the coupling was 0.2 eV narrower than measured on average, and it can be 1 eV narrower in an ionic crystal."], "structure": {"cell": {"a": 4.289, "c": 9.192}, "sites": [["La", "2d", "1/3", "2/3", 0.2288], ["Bi", "1a", 0, 0, 0], ["H", "2d", "1/3", "2/3", 0.746], ["I", "1b", 0, 0, 0.5]], "relaxed_in": "r²SCAN", "starting_structure": "a calculated one from the Alexandria database"}, "values": {"band_gap_eV": 1.58, "gap_type": "direct", "valence_top_at": "Γ", "conduction_bottom_at": "Γ", "least_direct_gap_eV": 1.58, "band_gap_with_spin_orbit_eV": 1.18, "least_direct_gap_with_spin_orbit_eV": 1.18}, "ground_state": {"method": "r²SCAN", "program": "dft", "energy_above_hull_meV_per_atom": 53, "band_gap_eV": 1.28, "band_gap_with_spin_orbit_eV": 0.95, "magnetic_order": "none"}, "run_times": {"this_property": ["HSE06 single point with band energies (6 atoms, 144 k-points, bands at 4 k-points): 35 s on 16 vCPUs (Intel Xeon).", "HSE06 single point (6 atoms, 36 k-points): 9 s on 16 vCPUs (Intel Xeon).", "HSE06+SOC single point (6 atoms, 36 k-points): 29 s on 16 vCPUs (Intel Xeon).", "Together these used 19 vCPU-minutes."]}}